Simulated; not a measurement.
{"formula": "Sr2PtHfO6", "space_group": "C2/m", "property": "refractive index and optical absorption", "method": {"name": "r²SCAN by independent particles, moved to HSE06's gap, without excitons, local fields, phonons or spin–orbit coupling", "program": "dft", "known_error": "In our tests on 54 crystals with direct gaps over 1.2 eV, it missed the refractive index measured below the gap by 3% on average, while Abbe numbers were about a quarter too high, and absorption near the edge was often only half the measured."}, "notes": ["If p, d or f levels of Pt form a band edge, spin–orbit coupling mixes them, which can brighten a weak or forbidden transition, though not one that parity forbids, and can shrink the spread between polarisations.", "If this gap lies between the filled and the empty d levels of Pt, excitations within that shell can absorb light far below it.", "The onsets share the error of HSE06's gap. We have no test on such crystals, and in our tests on nine compounds of Pd, Pt or Ir without moments, none an oxide, fluoride or chloride, HSE06 missed the measured gap by 0.3 eV on average, either way.", "Coordinates of k are in the reciprocal axes of the conventional cell.", "The remaining notes are on the crystal's structure and ground state.", "In our tests on compounds of Rh, Ir, Pd, Pt or Au with oxygen or a halogen, the gap in r²SCAN was typically 30 to 50% narrower than HSE06's, which may itself be too wide."], "caution": "Some of these results are doubtful; see the notes after them.", "values": {"refractive_index_at_long_wavelengths": 2.14, "electronic_permittivity": 4.59, "refractive_index_at_589_nm": 2.2, "refractive_index_at_589_nm_by_polarisation": {"along b": 2.19, "at 52° from a": 2.2, "at 17° from c": 2.21}, "birefringence_at_long_wavelengths": 0.018, "birefringence_at_589_nm": 0.02, "abbe_number": 27, "onset_of_direct_absorption_at_1_per_μm_eV": 3.85, "onset_above_band_gap_eV": 0.37, "onset_of_direct_absorption_at_10_per_μm_eV": 4.5, "direct_absorption_at_589_nm_per_μm": 0, "efficiency_of_an_ideal_solar_cell_0.5_μm_thick_by_direct_absorption_percent": 0.3}, "structure": {"cell": {"a": 9.821, "b": 5.658, "c": 5.724, "beta": 125.46}, "sites": [["Sr", "4i", 0.2515, 0, 0.7564], ["Pt", "2a", 0, 0, 0], ["Hf", "2d", 0, 0.5, 0.5], ["O", "4i", 0.247, 0, 0.3093], ["O", "8j", 0.0334, 0.247, 0.7862]], "relaxed_in": "r²SCAN", "starting_structure": "a calculated one, made by putting other elements into a structure from the Materials Project or the Crystallography Open Database and relaxing it with the learned potential PET-OMat"}, "ground_state": {"method": "r²SCAN", "program": "dft", "energy_above_hull_meV_per_atom": 0, "magnetic_order": "none"}, "notes_on_the_results": {"notes": ["Every transition is moved up by 1.33 eV, which makes the least direct gap 3.57 eV, as in HSE06. The band gap in HSE06 is 3.49 eV, and without phonons nothing is absorbed between the two.", "The transition across r²SCAN's least direct gap, at the zone-boundary point k = (0.5, 0.5, −0.5), is forbidden or nearly so: its Kane energy 2|p|²/m is under 0.01 eV. The first transition at that point whose mean Kane energy is 1 eV or more lies 1.77 eV higher.", "Some polarisation reaches 1 per μm at 3.80 eV, and at 3.89 eV all of them do, a spread of 0.09 eV. The first polarisation lies nearly perpendicular to the bc plane and the last at 3° from c, 85° apart.", "Up to 11 eV, the mean ε₂, smoothed, has peaks of 1.7 at 4.9 eV, 6.3 at 7.2 eV and 7.2 at 8.4 eV.", "Spin–orbit coupling, which is left out, narrows the least direct gap by 0.06 eV, and may move the onsets by as much."]}, "run_times": {"this_property": ["HSE06 single point (10 atoms, 4×4×4 k-mesh): 11 s on 16 vCPUs (AMD EPYC).", "r²SCAN single point with independent-particle optics, 2 runs (10 atoms, 5×5×5 k-mesh): 19 s (1 k-point for the optics, 35 empty bands) and 11 min (50 empty bands) on 4 vCPUs (AMD EPYC).", "Together these used 50 vCPU-minutes."]}}